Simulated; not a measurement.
{"formula": "CaAu6Sn2", "space_group": "P4/mmm", "property": "Mössbauer parameters", "of": {"nucleus": "197Au"}, "method": {"name": "r²SCAN", "program": "dft", "known_error": "Those of linear gold(I) were 11 to 38% too small, and those of square-planar gold(III) up to 1.9 mm/s off, most of all where the measured one is near zero."}, "notes": ["Spin–orbit coupling is left out, which can move the gradients at and beside Au and Sn. In our tests it moved some heavy elements' by next to nothing, and Bi's in Bi₂Se₃ by over half."], "structure": {"cell": {"a": 4.734, "c": 8.676}, "sites": [["Ca", "1a", 0, 0, 0], ["Au", "1b", 0, 0, 0.5], ["Au", "1d", 0.5, 0.5, 0.5], ["Au", "4i", 0, 0.5, 0.3095], ["Sn", "2h", 0.5, 0.5, 0.1598]], "relaxed_in": "r²SCAN", "starting_structure": "a guess, made by putting other elements into a known structure and scaling its cell"}, "values": {"sites": {"Au1": {"isomer_shift_mm_per_s": null, "quadrupole_splitting_mm_per_s": 0.53, "Vzz_1e21_V_per_m2": 4.95, "asymmetry": 0, "Vzz_axis": "along c"}, "Au2": {"isomer_shift_mm_per_s": null, "quadrupole_splitting_mm_per_s": 0.5, "Vzz_1e21_V_per_m2": 4.72, "asymmetry": 0, "Vzz_axis": "along c (towards a neighbouring Sn)"}, "Au3": {"isomer_shift_mm_per_s": null, "quadrupole_splitting_mm_per_s": 0.88, "Vzz_1e21_V_per_m2": 8.26, "asymmetry": 0.12, "Vzz_axis": "at right angles to c"}}}, "ground_state": {"method": "r²SCAN", "program": "dft", "energy_above_hull_meV_per_atom": 122, "magnetic_order": "none"}, "notes_on_the_results": {"notes": ["The parameters are for atoms at rest. Velocities are for the γ ray of 77.3 keV. The splitting has the sign of eQVzz, for the ground level's tabulated quadrupole moment Q of +547 mb (Stone, IAEA, INDC(NDS)-0833, 2021). A site's number counts its element's sites in the structure's order.", "At Au1 the isomer shift comes out as −0.02 mm/s.", "At Au2 the isomer shift comes out as −0.17 mm/s.", "At Au3 the isomer shift comes out as +1.19 mm/s.", "By Löwdin's projections in the DFT code, Au1's d orbitals hold 9.81 electrons, and dxy + dx²−y² − (dxz + dyz)/2 − dz² is −0.01, with z along the axis of Vzz; Au2's d orbitals hold 9.74 electrons, and dxy + dx²−y² − (dxz + dyz)/2 − dz² is +0.04, with z along the axis of Vzz; Au3's d orbitals hold 9.72 electrons, and dxy + dx²−y² − (dxz + dyz)/2 − dz² is −0.07, with z along the axis of Vzz. These counts move charge from anions to cations, so they compare only between sites with like neighbours, and to about 0.03 electron. A positive imbalance makes Vzz more positive, but uneven p orbitals, which aren't counted, often outweigh it.", "The isomer shift is against a source in Pt, from the density at the nucleus by a straight line that is fitted to the measured shifts of 12 sites. It misses those by nearly a fifth of their range, so the shift isn't given as a value."]}, "run_times": {"this_property": ["r²SCAN single point with electric field gradients (9 atoms, 2,016 k-points): 1.9 min on 4 vCPUs (Intel Xeon).", "r²SCAN single point with electric field gradients on a coarser k-mesh as a check (9 atoms, 968 k-points): 2.4 min on 4 vCPUs (Intel Xeon).", "r²SCAN single point (9 atoms, 486 k-points): 25 s on 4 vCPUs (AMD EPYC).", "Together these used 19 vCPU-minutes."]}}